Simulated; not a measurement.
{"series": "The residual resistivity of Co (hcp) with N between the sites", "what_changes": "their number", "about": "These values are gathered from the members' own records, and the series may have further members that aren't given here. A pair of members is compared in the methods that have both. The methods disagree on it if two put it in opposite orders, each by more than any stated margin, and it's otherwise too close to tell if one is within that margin. Signs are counted likewise. A percentage is null where the mean size is within the margin. Agreement between methods doesn't show that they're right.", "quantities": [{"quantity": "the residual resistivity, in µΩ·cm", "methods_and_checks": ["The Kubo–Greenwood formula on plane-wave DFT in VASP, with our own extrapolation from an added scattering rate η to none, in three random supercells of about 200 sites, with their atoms at rest after relaxations by a learned potential and then PBEsol. That potential alone chose the place between the sites. The cells' scatter leaves a value unsure by several per cent or more, in all the methods alike, so close members' order is unsure. We didn't calculate whether a crystal would hold so much disorder. We compared about 680 of our results with about 3 defects for each 100 sites, in PBEsol, with the dilute limit by another method and program, which they needn't match exactly. In hosts with ample carriers, about 530 defects with no spin gave a median of 0.99 times that limit, with four fifths between 0.78 and 1.22 times, and all between 0.3 and 2.5. Another 70 weak scatterers, whose limit is under 5 µΩ·cm, gave 0.8 to 2.3 times, and 34 that were run with spin 0.2 to 1.9. In semimetals and other hosts with few carriers, 46 gave 0.1 to 3.3 times. That leaves out the cases that we call unresolved and ten whose guests lay in another place, and no larger amount was compared. The functionals share these errors, so their spread is no bound on them. This method narrowly passed its lab check on crystals. r²SCAN (or PBEsol, for three with moments) was off by a factor of 1.32 on average, where our limit for passing is 1.35, against the measured residual resistivities of 21 crystals with 2 to 26% of vacancies or solutes. It gave 0.6 to 1.3 times the measured value, but 3.5 times for one nitride whose perfect crystal is unstable. It put in the right order all ten pairs that differ only in amount, and whose measured values differ by over 20%. None had interstitials or exchanged atoms, and none was of NiAl, TiN, Ru, Mo, Rh or Ir."], "members": [{"member": "3.1 for each 100 of all its sites", "note": "Its moments began parallel, and its electrons' spins never flip. Unaligned moments or spin–orbit coupling could raise the value. r²SCAN tends to overestimate metals' moments.", "PBEsol": 26.3, "r²SCAN": 30.4, "LDA": 22.8}, {"member": "6.2 for each 100 of all its sites", "note": "Its moments began parallel, and its electrons' spins never flip. Unaligned moments or spin–orbit coupling could raise the value. r²SCAN tends to overestimate metals' moments. The methods differ by over 30%.", "PBEsol": 45.9, "r²SCAN": 59.9, "LDA": 43.0}, {"member": "12.0 for each 100 of all its sites", "note": "Its moments began parallel, and its electrons' spins never flip. Unaligned moments or spin–orbit coupling could raise the value. r²SCAN tends to overestimate metals' moments. The methods differ by over 30%.", "PBEsol": 76.4, "r²SCAN": 98.6, "LDA": 69.0}], "agreement": {"margin": 2.0, "all methods": {"on_each_member's_sign": {"agree": 3, "disagree": 0}, "on_each_pair's_order": {"agree": 3, "disagree": 0}}, "r²SCAN against PBEsol": {"on_each_member's_sign": {"agree": 3, "disagree": 0}, "on_each_pair's_order": {"agree": 3, "disagree": 0}, "mean_difference": 13.4, "mean_absolute_difference_as_percent_of_the_mean_size": 27.1, "mean_absolute_difference_in_changes_between_members_as_percent_of_their_mean_size": 36.1}, "LDA against PBEsol": {"on_each_member's_sign": {"agree": 3, "disagree": 0}, "on_each_pair's_order": {"agree": 3, "disagree": 0}, "mean_difference": -4.6, "mean_absolute_difference_as_percent_of_the_mean_size": 9.3, "mean_absolute_difference_in_changes_between_members_as_percent_of_their_mean_size": 9.0}}}]}